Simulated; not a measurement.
{"formula": "BaIn2Sb2", "space_group": "R-3m", "property": "phonon-limited electrical resistivity", "method": {"name": "An attempt at harmonic phonons and their coupling to the electrons by linear response in r²SCAN, without spin–orbit coupling", "program": "dft", "known_error": "In our tests it gave 0.35 to 1.6 times the measured resistivities of 37 compounds, and typically 0.85 times."}, "notes": ["The run wasn't on the structure given, but on the one to which it relaxes again in r²SCAN without dispersion forces.", "The remaining notes are on the crystal's structure and ground state.", "The ground state's two gaps alone don't show whether spin–orbit coupling has inverted the bands."], "caution": "Some of these results are doubtful; see the notes after them.", "structure": {"cell": {"a": 4.621, "c": 28.648}, "sites": [["Ba", "3a", 0, 0, 0], ["In", "6c", 0, 0, 0.4515], ["Sb", "6c", 0, 0, 0.255]], "relaxed_in": "r²SCAN+rVV10", "starting_structure": "a calculated one from the Open Quantum Materials Database"}, "values": {"resistivity_300K_microohm_cm": null}, "ground_state": {"method": "r²SCAN+rVV10", "program": "dft", "energy_above_hull_meV_per_atom": 0, "magnetic_order": "none"}, "notes_on_the_results": {"notes": ["With spin–orbit coupling the ground state has a gap, so the real crystal may be no metal, though it's calculated as one here.", "No value is given. On its mesh of k-points, and without spin–orbit coupling, r²SCAN gives it a gap of about 0.3 eV, so the linear response wasn't started. The crystal may be a semiconductor, or a semimetal whose small pockets that mesh misses.", "The remaining notes are on the crystal's structure and ground state.", "The ground state's bands, in r²SCAN+rVV10, touch or overlap only slightly, and that functional can close a real gap."]}, "run_times": {"this_property": ["r²SCAN single point (5 atoms, 50 k-points): 6 s on 4 vCPUs (Intel Xeon).", "r²SCAN relaxation, 2 runs (5 atoms): 12 s (100 k-points, 6 steps) and 14 s (256 k-points, 2 steps) on 4 vCPUs (Intel Xeon).", "Together these used 2.1 vCPU-minutes."]}}